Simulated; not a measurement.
{"formula": "CsRbZnSn", "space_group": "P2_1/m", "property": "Bader charges", "method": {"name": "r²SCAN, with Bader's analysis of the density", "program": "our DFT code", "known_error": "In our tests on over 100 crystals, our DFT code's and VASP's mean charges of an element differed by 0.01 e in the median, and by about 0.3 e at most, in perchlorates, where our DFT code's match a calculation with all the electrons."}, "notes": ["A Bader charge is not an oxidation state: in a salt it's usually smaller, and in an alloy it also counts how the atoms share the space.", "Our own script averages the atoms' charges, and gives any maximum of the density on a bond between two like atoms of a non-metal or metalloid to those atoms.", "The values leave out spin–orbit coupling."], "structure": {"cell": {"a": 6.786, "b": 6.809, "c": 7.674, "beta": 110.26}, "sites": [["Cs", "2e", 0.454, 0.25, 0.8332], ["Rb", "2e", 0.7987, 0.25, 0.5144], ["Zn", "2a", 0, 0, 0], ["Sn", "2e", 0.1976, 0.25, 0.2521]], "relaxed_in": "r²SCAN", "starting_structure": "a calculated one from the Open Quantum Materials Database"}, "values": {"mean_charges_e": {"Cs": 0.67, "Rb": 0.71, "Zn": -0.26, "Sn": -1.12}, "mean_basin_volumes_Å3": {"Cs": 44.2, "Rb": 33.5, "Zn": 31.3, "Sn": 57.4}}, "ground_state": {"method": "r²SCAN", "program": "our DFT code", "energy_above_hull_meV_per_atom": 0, "magnetic_order": "none"}, "notes_on_the_results": {"notes": ["The remaining notes are on the crystal's structure and ground state.", "At its size, the gap in r²SCAN is typically 20 to 40% too narrow, by our tests, and can be under half the real one."]}, "run_times": {"this_property": ["Our DFT code, r²SCAN single point with Bader charges (8 atoms, 120 k-points): 35 s on 4 vCPUs (Intel Xeon)."]}}